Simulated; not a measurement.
{"subject": "Diffusion of Bi along the Σ5 (210)[001] symmetric tilt boundary of Rh (fcc)", "series": ["Solutes and the host's own atoms diffusing along the Σ5 (210)[001] symmetric tilt boundary of Rh (fcc), in which the moving element changes", "Diffusion of Bi along grain boundaries of Rh (fcc), in which the boundary changes", "Diffusion of Bi along the Σ5 (210)[001] symmetric tilt boundary of metals, in which the host changes"], "method": "Plane-wave PAW r²SCAN, at a cutoff of 450 eV, with no spin–orbit coupling, zero-point energy, tunnelling or entropy. The periodic cell has 150 sites and one defect, 8.5 Å from its images. Its size is fixed, as are the atoms at its second boundary, 13.1 Å away. The perfect crystal's cell has 108 sites, and meshes that are about as dense. A learned potential proposed the defect's forms and the hops between them, some of several atoms at once, within about 4.5 Å of the boundary. An optimiser of ours then relaxed on r²SCAN's forces the forms that might be lowest, and the forms and saddles of the lowest routes, aiming at 0.03 eV/Å, on 5 k-points and with a Gaussian smearing of 0.25 eV. Those runs had no spin. It passed by those of the host's hops that the potential, corrected by the case's DFT results, put about 0.3 eV or more under their route's top. Hops in which atoms pass from site to site in a ring round the cell were left out. Each relaxed hop was traced from end to end, in steps that move no atom by more than about 1 Å, so a short one may have no points but its ends and its top. No frequencies were calculated. Each energy is a single point on 25 k-points, with a search for lower electronic states, extrapolated from a smearing of 0.15 eV. There the program solves a few k-points and interpolates to the rest, and the search's trials take a coarser mesh. The other methods are such single points on r²SCAN's deciding structures, on 25 k-points, scaled to their own volume of Rh: PBEsol (360 eV, lengths × 0.9943) and RPBE (360 eV, lengths × 1.0142). Lengths, charges and moments are r²SCAN's. A route is a chain of hops that carries Bi on without end, at least partly along the named direction, and its migration barrier is its highest point over that defect's lowest form. A guest and its vacancy or extra atom travel together, within about half the cell's width, so routes on which they part are left out. Each activation energy counts from the lowest state in its own cell, so where the boundary binds the mover it can have a higher one than the crystal and still carry more. An activation energy adds the cost of forming that defect from the lowest state of Bi in the same cell, with the host's atoms taken from or given to the perfect crystal.", "known_errors": "In random cases without a gap, a second search, twice as hard and on another potential, changed the easiest direction's value by 0.03 eV on average (2% of the mean value), and by over 0.1 eV in 4 of 32, and the other direction's by 0.02 eV on average (1% of the mean value), and by over 0.1 eV in 3 of 32. In tests, mostly of metals' grain boundaries, a new search in a cell of about twice the area changed the easiest direction's value by 0.15 eV on average (8% of the mean value), and by over 0.1 eV in 7 of 12, and the other direction's by 0.13 eV on average (6% of the mean value), and by over 0.1 eV in 3 of 11. One ordered boundary or interface at 0 K isn't a real one, which is more disordered and has many routes.", "lab_check": "This sort missed its lab check, of activation energies in metals. Differences between guests in one metal were off by 0.41 eV, or 148% of their measured size. Differences between metals' self-diffusion were off by 0.50 eV, or 54% of their measured size. Most guests' measurements are of the triple product, which includes segregation, and were compared with the route's top over the guest in the perfect crystal. The median of three of our higher-energy boundaries stood for a polycrystal. Each was taken in its easiest direction, though a real polycrystal needs the harder ones too.", "clean_boundary": {"method": "r²SCAN", "crystal": "fcc", "sigma": 5, "disorientation_deg": 36.87, "energy_J_m2": 1.457, "excess_volume_A": 0.38, "work_of_separation_J_m2": 4.15, "roomiest_hole_radius_A": 2.2, "roomiest_hole_radius_in_the_bulk_A": 1.9, "repeat_in_coincidence_cells": 1, "found_by": "A search of 1,798 trials on interatomic potentials, ranked by the learned PET-MAD, varied the grains' slide, the boundary's number of atoms and its repeat, at the crystal's composition. r²SCAN relaxed the lowest candidates, and this is the lowest of those that ended soundly, or the simplest that ties with it."}, "doubts": ["Some of these results are doubtful; see the notes after them."], "in_the_perfect_crystal": [{"defect": "Bi on a site", "searched": {"PET-MAD": {"starts": 5, "forms": 1}, "r²SCAN": {"forms": 1}}, "forms": [{"form": "A", "Bi": {"neighbours_A": {"Rh": [2.76, 2.76, 2.76, 2.76, 2.76, 2.76, 2.76, 2.76, 2.76, 2.76, 2.76, 2.76]}, "next_atom_beyond_those_A": 3.8, "Voronoi_volume_A3": 14.8, "from_the_nearest_Rh_site_A": 0.0, "Bader_charge_e": 0.69}, "over_the_lowest_form_eV": {"r²SCAN": 0.0}}], "lowest_form_over_the_lowest_state_of_Bi_here_eV": {"r²SCAN": 0.0, "PBEsol": 0.0, "RPBE": 0.0}}, {"defect": "Bi in place of Rh, with one Rh vacancy", "searched": {"PET-MAD": {"starts": 20, "forms": 4, "paths": 8}, "r²SCAN": {"forms": 2, "paths": 2}}, "forms": [{"form": "A", "Bi": {"neighbours_A": {"Rh": [2.68, 2.68, 2.68, 2.68, 2.76, 2.76, 2.84, 2.84, 2.84, 2.84, 2.91]}, "next_atom_beyond_those_A": 3.63, "Voronoi_volume_A3": 16.4, "from_the_nearest_Rh_site_A": 0.2, "Bader_charge_e": 0.67}, "emptiest_Rh_site_before_it_was_emptied": {"neighbours_A": {"Rh": [2.69, 2.69, 2.69, 2.69, 2.69, 2.69, 2.69, 2.69, 2.69, 2.69, 2.69, 2.69]}, "next_atom_beyond_those_A": 3.8, "Voronoi_volume_A3": 13.7}, "nearest_atom_to_that_site_now_A": 2.48, "Bi_to_that_A": 2.48, "over_the_lowest_form_eV": {"r²SCAN": 0.0}}, {"form": "B", "Bi": {"neighbours_A": {"Rh": [2.75, 2.75, 2.75, 2.75, 2.75, 2.76, 2.76, 2.77, 2.77, 2.77, 2.78, 2.78]}, "next_atom_beyond_those_A": 3.79, "Voronoi_volume_A3": 14.9, "from_the_nearest_Rh_site_A": 0.01, "Bader_charge_e": 0.67}, "emptiest_Rh_site_before_it_was_emptied": {"neighbours_A": {"Rh": [2.69, 2.69, 2.69, 2.69, 2.69, 2.69, 2.69, 2.69, 2.69, 2.69, 2.69, 2.69]}, "next_atom_beyond_those_A": 3.8, "Voronoi_volume_A3": 13.7}, "nearest_atom_to_that_site_now_A": 2.59, "Bi_to_that_A": 4.64, "over_the_lowest_form_eV": {"r²SCAN": 0.57}}], "lowest_form_over_the_lowest_state_of_Bi_here_eV": {"r²SCAN": 1.2, "PBEsol": 1.4, "RPBE": 1.11}, "main_hops": [{"hop": 1, "between_forms": ["A", "A"], "atoms_that_move_A": [["Bi", 2.28]], "Bi_at_the_top": {"neighbours_A": {"Rh": [2.52, 2.52, 2.52, 2.52]}, "next_atom_beyond_those_A": 3.0, "Voronoi_volume_A3": 18.2, "Bader_charge_e": 0.77}, "top_over_its_two_ends_eV": {"r²SCAN": [0.74, 0.74]}, "top_over_the_lowest_form_eV": {"r²SCAN": 0.74}}, {"hop": 2, "between_forms": ["A", "B"], "atoms_that_move_A": [["Rh", 2.56]], "Rh_at_the_top": {"neighbours_A": {"Rh": [2.45, 2.46, 2.47, 2.49]}, "next_atom_beyond_those_A": 2.84, "Voronoi_volume_A3": 17.2, "Bader_charge_e": 0.05}, "top_over_its_two_ends_eV": {"r²SCAN": [1.98, 1.41]}, "top_over_the_lowest_form_eV": {"r²SCAN": 1.98}}], "lowest_route_in_any_direction": {"hops_in_a_repeat": 7, "repeat_A": 2.69, "highest_hop": 2, "migration_barrier_eV": {"r²SCAN": 1.98, "PBEsol": 2.11, "RPBE": 1.82}}}, {"defect": "Bi as an interstitial, or on a site beside an interstitial Rh atom", "not_calculated": "The learned potential put this defect's forms, and any routes that it found, over 1 eV above another's."}], "at_the_boundary": [{"defect": "Bi on a site", "searched": {"PET-MAD": {"starts": 27, "forms": 11}, "r²SCAN": {"forms": 1}}, "forms": [{"form": "A", "Bi": {"height_A": 0.04, "neighbours_A": {"Rh": [2.84, 2.84, 2.84, 2.85, 2.85, 2.87, 2.88, 2.88, 2.9, 2.91, 2.94, 2.94]}, "next_atom_beyond_those_A": 3.81, "Voronoi_volume_A3": 17.5, "from_the_nearest_Rh_site_A": 0.03, "Bader_charge_e": 0.61}, "over_the_lowest_form_eV": {"r²SCAN": 0.0}}]}, {"defect": "Bi in place of Rh, with one Rh vacancy", "searched": {"PET-MAD": {"starts": 252, "forms": 215, "paths": 790}, "r²SCAN": {"forms": 17, "paths": 18, "further_tops_looked_at": 32}}, "forms": [{"form": "A", "Bi": {"height_A": 0.09, "neighbours_A": {"Rh": [2.72, 2.73, 2.73]}, "next_atom_beyond_those_A": 3.09, "Voronoi_volume_A3": 20.2, "from_the_nearest_Rh_site_A": 1.13, "Bader_charge_e": 0.66}, "emptiest_Rh_site_before_it_was_emptied": {"height_A": 1.15, "neighbours_A": {"Rh": [2.37, 2.58, 2.58, 2.6, 2.6, 2.65, 2.65, 2.78, 2.78, 2.85]}, "next_atom_beyond_those_A": 3.63, "Voronoi_volume_A3": 14.3}, "nearest_atom_to_that_site_now_A": 1.24, "Bi_to_that_A": 1.24, "over_the_lowest_form_eV": {"r²SCAN": 0.0}}, {"form": "B", "Bi": {"height_A": 1.2, "neighbours_A": {"Rh": [2.61, 2.7, 2.74, 2.84, 2.9, 2.91, 2.99, 3.05, 3.06, 3.22]}, "next_atom_beyond_those_A": 3.41, "Voronoi_volume_A3": 18.6, "from_the_nearest_Rh_site_A": 0.91, "Bader_charge_e": 0.66}, "emptiest_Rh_site_before_it_was_emptied": {"height_A": 1.22, "neighbours_A": {"Rh": [2.37, 2.59, 2.59, 2.6, 2.61, 2.64, 2.64, 2.79, 2.83, 2.83]}, "next_atom_beyond_those_A": 3.64, "Voronoi_volume_A3": 14.4}, "nearest_atom_to_that_site_now_A": 1.95, "Bi_to_that_A": 1.95, "over_the_lowest_form_eV": {"r²SCAN": 0.77}}, {"form": "C", "Bi": {"height_A": 1.2, "neighbours_A": {"Rh": [2.47, 2.66, 2.69, 2.69, 2.7, 2.7, 2.77, 2.82, 2.98, 2.99]}, "next_atom_beyond_those_A": 3.64, "Voronoi_volume_A3": 16.0, "from_the_nearest_Rh_site_A": 0.12, "Bader_charge_e": 0.65}, "emptiest_Rh_site_before_it_was_emptied": {"height_A": 1.15, "neighbours_A": {"Rh": [2.37, 2.58, 2.58, 2.6, 2.6, 2.65, 2.65, 2.78, 2.78, 2.85]}, "next_atom_beyond_those_A": 3.63, "Voronoi_volume_A3": 14.3}, "nearest_atom_to_that_site_now_A": 2.12, "Bi_to_that_A": 5.06, "over_the_lowest_form_eV": {"r²SCAN": 1.64}}, {"form": "D", "Bi": {"height_A": 1.44, "neighbours_A": {"Rh": [2.69, 2.72, 2.77, 2.79, 2.81, 2.87, 2.88, 2.9, 3.06, 3.13, 3.18, 3.22]}, "next_atom_beyond_those_A": 3.4, "Voronoi_volume_A3": 17.4, "from_the_nearest_Rh_site_A": 0.48, "Bader_charge_e": 0.67}, "emptiest_Rh_site_before_it_was_emptied": {"height_A": 1.22, "neighbours_A": {"Rh": [2.37, 2.59, 2.59, 2.6, 2.61, 2.64, 2.64, 2.79, 2.83, 2.83]}, "next_atom_beyond_those_A": 3.64, "Voronoi_volume_A3": 14.4}, "nearest_atom_to_that_site_now_A": 1.75, "Bi_to_that_A": 4.58, "host_atoms_well_off_their_sites": 1, "over_the_lowest_form_eV": {"r²SCAN": 1.77}}], "lowest_form_over_the_lowest_state_of_Bi_here_eV": {"r²SCAN": 0.0, "PBEsol": 0.0, "RPBE": 0.0}, "main_hops": [{"hop": 1, "between_forms": ["one that isn't listed", "one that isn't listed"], "atoms_that_move_A": [["Rh", 1.83], ["Rh", 1.83]], "Rh_at_the_top": {"height_A": 1.27, "neighbours_A": {"Rh": [2.41, 2.56, 2.56, 2.63, 2.65, 2.66, 2.75, 2.81, 2.9, 2.99]}, "next_atom_beyond_those_A": 3.66, "Voronoi_volume_A3": 15.3, "Bader_charge_e": -0.02}, "top_over_the_lowest_form_eV": {"r²SCAN": 1.96}}, {"hop": 2, "between_forms": ["B", "C"], "atoms_that_move_A": [["Rh", 2.45], ["Rh", 2.1], ["Bi", 1.88]], "Bi_at_the_top": {"height_A": 1.23, "neighbours_A": {"Rh": [2.52, 2.6, 2.6, 2.69, 2.72, 2.84, 2.92, 3.09, 3.14]}, "next_atom_beyond_those_A": 3.31, "Voronoi_volume_A3": 17.1, "Bader_charge_e": 0.66}, "top_over_its_two_ends_eV": {"r²SCAN": [1.29, 0.43]}, "top_over_the_lowest_form_eV": {"r²SCAN": 2.06}}, {"hop": 3, "between_forms": ["C", "one that isn't listed"], "atoms_that_move_A": [["Rh", 1.87]], "Rh_at_the_top": {"height_A": 0.01, "neighbours_A": {"Rh": [2.58, 2.63, 2.65, 2.81, 2.92, 2.94, 2.97, 2.97, 3.11]}, "next_atom_beyond_those_A": 3.3, "Voronoi_volume_A3": 17.9, "Bader_charge_e": 0.08, "moment_muB": 0.74}, "top_over_the_lowest_form_eV": {"r²SCAN": 2.08}}, {"hop": 4, "between_forms": ["D", "B"], "atoms_that_move_A": [["Rh", 2.58], ["Rh", 2.55], ["Rh", 1.13]], "Rh_at_the_top": {"height_A": 1.24, "neighbours_A": {"Rh": [2.4, 2.5, 2.6, 2.67, 2.71, 2.74, 2.85, 2.85, 3.09], "Bi": [2.74]}, "next_atom_beyond_those_A": 3.69, "Voronoi_volume_A3": 15.5, "Bader_charge_e": -0.09}, "top_over_its_two_ends_eV": {"r²SCAN": [0.68, 1.68]}, "top_over_the_lowest_form_eV": {"r²SCAN": 2.45}}], "lowest_route_along_[001]": {"hops_in_a_repeat": 9, "repeat_A": {"[001]": 3.8, "[1-20]": 0.0}, "highest_hop": 3, "migration_barrier_eV": {"r²SCAN": 2.08, "PBEsol": 2.28, "RPBE": 1.98}}, "lowest_route_along_[1-20]": {"hops_in_a_repeat": 11, "repeat_A": {"[001]": 1.9, "[1-20]": 4.25}, "highest_hop": 4, "migration_barrier_eV": {"r²SCAN": 2.45, "PBEsol": 2.68, "RPBE": 2.32}}}, {"defect": "Bi as an interstitial, or on a site beside an interstitial Rh atom", "searched": {"PET-MAD": {"starts": 160, "forms": 48, "paths": 425}, "r²SCAN": {"forms": 10, "paths": 5, "further_tops_looked_at": 3}}, "forms": [{"form": "A", "Bi": {"height_A": 0.04, "neighbours_A": {"Rh": [2.82, 2.83, 2.84, 2.86, 2.87, 2.87, 2.87, 2.87, 2.88, 2.91, 2.99, 3.01]}, "next_atom_beyond_those_A": 3.73, "Voronoi_volume_A3": 17.6, "from_the_nearest_Rh_site_A": 0.05, "Bader_charge_e": 0.63}, "Rh_atom_farthest_off_a_site": {"height_A": 0.05, "neighbours_A": {"Rh": [2.37, 2.37, 2.48, 2.49, 2.49, 2.5, 2.59, 2.67, 2.67]}, "next_atom_beyond_those_A": 3.19, "Voronoi_volume_A3": 12.5, "from_the_nearest_Rh_site_A": 2.06}, "Bi_to_that_A": 4.6, "host_atoms_well_off_their_sites": 1, "over_the_lowest_form_eV": {"r²SCAN": 0.0}}, {"form": "B", "Bi": {"height_A": 0.05, "neighbours_A": {"Rh": [2.77, 2.77, 2.8, 2.82, 2.85, 2.87, 2.93, 2.94, 2.94, 3.0, 3.07, 3.1, 3.12]}, "next_atom_beyond_those_A": 3.69, "Voronoi_volume_A3": 17.6, "from_the_nearest_Rh_site_A": 0.14, "Bader_charge_e": 0.66}, "Rh_atom_farthest_off_a_site": {"height_A": 0.08, "neighbours_A": {"Rh": [2.39, 2.41, 2.5, 2.51, 2.51, 2.52, 2.58, 2.73], "Bi": [2.77]}, "next_atom_beyond_those_A": 3.08, "Voronoi_volume_A3": 12.9, "from_the_nearest_Rh_site_A": 2.08}, "Bi_to_that_A": 2.77, "host_atoms_well_off_their_sites": 1, "over_the_lowest_form_eV": {"r²SCAN": 0.27}}, {"form": "C", "Bi": {"height_A": 1.18, "neighbours_A": {"Rh": [2.54, 2.56, 2.59, 2.6, 2.7, 2.75, 2.8, 2.89, 2.93, 3.15]}, "next_atom_beyond_those_A": 3.28, "Voronoi_volume_A3": 15.8, "from_the_nearest_Rh_site_A": 0.36, "Bader_charge_e": 0.67}, "Rh_atom_farthest_off_a_site": {"height_A": 0.13, "neighbours_A": {"Rh": [2.37, 2.4, 2.49, 2.54, 2.58, 2.61, 2.72, 2.8, 2.99], "Bi": [2.59]}, "next_atom_beyond_those_A": 3.35, "Voronoi_volume_A3": 13.1, "from_the_nearest_Rh_site_A": 2.03}, "Bi_to_that_A": 2.59, "host_atoms_well_off_their_sites": 1, "over_the_lowest_form_eV": {"r²SCAN": 0.74}}, {"form": "D", "Bi": {"height_A": 1.11, "neighbours_A": {"Rh": [2.54, 2.57, 2.59, 2.62, 2.69, 2.74, 2.78, 2.86, 3.0, 3.13]}, "next_atom_beyond_those_A": 3.21, "Voronoi_volume_A3": 15.8, "from_the_nearest_Rh_site_A": 0.32, "Bader_charge_e": 0.67}, "Rh_atom_farthest_off_a_site": {"height_A": 0.01, "neighbours_A": {"Rh": [2.36, 2.4, 2.5, 2.52, 2.56, 2.61, 2.7, 2.78], "Bi": [2.59]}, "next_atom_beyond_those_A": 3.09, "Voronoi_volume_A3": 13.0, "from_the_nearest_Rh_site_A": 2.02}, "Bi_to_that_A": 2.59, "host_atoms_well_off_their_sites": 1, "over_the_lowest_form_eV": {"r²SCAN": 0.81}}, {"form": "E", "Bi": {"height_A": 0.08, "neighbours_A": {"Rh": [2.44, 2.45, 2.59, 2.59, 2.61, 2.61, 2.7, 2.79, 2.79]}, "next_atom_beyond_those_A": 3.14, "Voronoi_volume_A3": 14.0, "from_the_nearest_Rh_site_A": 2.03, "Bader_charge_e": 0.64}, "over_the_lowest_form_eV": {"r²SCAN": 1.65}}], "main_hops": [{"hop": 1, "between_forms": ["C", "E"], "atoms_that_move_A": [["Rh", 2.12], ["Bi", 2.04]], "Bi_at_the_top": {"height_A": 0.33, "neighbours_A": {"Rh": [2.45, 2.57, 2.59, 2.59, 2.63, 2.65, 2.78, 2.79, 2.84, 3.12]}, "next_atom_beyond_those_A": 3.5, "Voronoi_volume_A3": 14.7, "Bader_charge_e": 0.65}, "top_over_its_two_ends_eV": {"r²SCAN": [1.04, 0.13]}, "top_over_the_lowest_form_eV": {"r²SCAN": 1.78}}, {"hop": 2, "between_forms": ["D", "B"], "atoms_that_move_A": [["Rh", 2.45], ["Bi", 2.45], ["Rh", 2.28]], "Bi_at_the_top": {"height_A": 0.39, "neighbours_A": {"Rh": [2.49, 2.6, 2.62, 2.62]}, "next_atom_beyond_those_A": 2.91, "Voronoi_volume_A3": 18.8, "Bader_charge_e": 0.68}, "top_over_its_two_ends_eV": {"r²SCAN": [1.31, 1.85]}, "top_over_the_lowest_form_eV": {"r²SCAN": 2.12}}], "lowest_route_along_[001]": {"hops_in_a_repeat": 3, "repeat_A": {"[001]": 3.8, "[1-20]": 0.0}, "highest_hop": 1, "migration_barrier_eV": {"r²SCAN": 1.78, "PBEsol": 1.88, "RPBE": 1.69}}, "lowest_route_along_[1-20]": {"hops_in_a_repeat": 9, "repeat_A": {"[001]": 1.9, "[1-20]": 4.25}, "highest_hop": 2, "migration_barrier_eV": {"r²SCAN": 2.12, "PBEsol": 2.31, "RPBE": 1.93}}}], "result": {"in the perfect crystal": {"carried_in_r²SCAN_by": "Bi in place of Rh, with one Rh vacancy", "activation_energy_eV": {"r²SCAN": 3.18, "PBEsol": 3.51, "RPBE": 2.94}}, "along [001]": {"carried_in_r²SCAN_by": "Bi in place of Rh, with one Rh vacancy", "activation_energy_eV": {"r²SCAN": 2.08, "PBEsol": 2.28, "RPBE": 1.98}}, "along [1-20]": {"carried_in_r²SCAN_by": "Bi in place of Rh, with one Rh vacancy", "activation_energy_eV": {"r²SCAN": 2.45, "PBEsol": 2.68, "RPBE": 2.32}}, "segregation_energy_eV_negative_if_bound": {"r²SCAN": -1.23, "PBEsol": -1.36, "RPBE": -1.25}, "easiest_top_over_the_lowest_state_in_the_perfect_crystal_eV": {"r²SCAN": 0.85, "PBEsol": 0.92, "RPBE": 0.73}, "easiest_direction_less_the_perfect_crystal_eV": {"r²SCAN": -1.1, "PBEsol": -1.23, "RPBE": -0.96}, "agreement": "The methods agree on the sign. In r²SCAN, PBEsol and RPBE the activation energy is lower along the boundary. They span 0.27 eV, or 22% of the largest.", "with_the_segregation_energy_counted": {"about": "That difference plus the segregation energy is the change in the activation energy of the flux of Bi, while it's dilute and in equilibrium with the perfect crystal. A strongly bound one soon fills its sites, and then gains less.", "easiest_direction_less_the_perfect_crystal_eV": {"r²SCAN": -2.33, "PBEsol": -2.59, "RPBE": -2.21}, "agreement": "The methods agree on the sign. In r²SCAN, PBEsol and RPBE that flux has a lower activation energy along the boundary. They span 0.38 eV, or 15% of the largest."}, "log10_rates": {"about": "The common logarithm of (kT/h) exp(−E/kT), per second, with that activation energy as E. The prefactor is assumed, and entropies and correlation are left out, so it may be off by a few powers of ten.", "at_100_C": {"easiest direction": {"r²SCAN": -15.2, "PBEsol": -17.9, "RPBE": -13.9, "spread": 4.0}, "perfect crystal": {"r²SCAN": -30.1, "PBEsol": -34.5, "RPBE": -26.8, "spread": 7.7}}, "at_400_C": {"easiest direction": {"r²SCAN": -2.4, "PBEsol": -3.9, "RPBE": -1.7, "spread": 2.2}, "perfect crystal": {"r²SCAN": -10.7, "PBEsol": -13.1, "RPBE": -8.9, "spread": 4.2}}}}, "structures": {"of": "Bi in place of Rh, with one Rh vacancy, at the boundary, relaxed in r²SCAN", "cell_A": [[9.5016, -4.2492, 0.0], [0.0, 8.4984, 0.0], [0.0, 0.0, 26.248]], "boundary_at_z_A": 13.12, "symbols": "Rh Rh Rh Rh Rh Rh Rh Rh Rh Rh Rh Rh Rh Rh Rh Rh Rh Rh Rh Rh Rh Rh Rh Rh Rh Rh Rh Rh Rh Rh Rh Rh Rh Rh Rh Rh Rh Rh Rh Rh Rh Rh Rh Rh Rh Rh Rh Rh Rh Rh Rh Rh Rh Rh Rh Rh Rh Rh Rh Rh Rh Rh Rh Rh Rh Rh Rh Rh Rh Rh Rh Rh Rh Rh Rh Rh Rh Rh Rh Rh Rh Rh Rh Rh Rh Rh Rh Rh Rh Rh Rh Rh Rh Rh Rh Rh Rh Rh Rh Rh Rh Rh Rh Rh Rh Rh Rh Rh Rh Rh Rh Rh Rh Rh Rh Rh Rh Rh Rh Rh Rh Rh Rh Rh Rh Rh Rh Rh Rh Rh Rh Rh Rh Rh Rh Rh Rh Rh Rh Rh Rh Rh Rh Rh Rh Rh Rh Rh Bi", "lowest_form_A": [[0.95, 2.61, 1.15], [2.85, 0.88, 1.79], [2.85, 0.83, 24.38], [0.95, 2.54, 25.02], [0.95, 0.02, 26.21], [4.75, 2.61, 1.15], [6.65, 0.88, 1.79], [6.65, 0.83, 24.38], [4.75, 2.54, 25.02], [4.75, 0.02, 26.21], [2.85, 6.86, 1.15], [4.75, 5.13, 1.79], [4.75, 5.08, 24.38], [2.85, 6.79, 25.02], [2.85, 4.27, 26.21], [8.55, 2.61, 1.15], [10.45, 0.88, 1.79], [10.45, 0.83, 24.38], [8.55, 2.54, 25.02], [8.55, 0.02, 26.21], [6.65, 6.86, 1.15], [8.55, 5.13, 1.79], [8.55, 5.08, 24.38], [6.65, 6.79, 25.02], [6.65, 4.27, 26.21], [-0.95, 3.43, 2.7], [0.95, 1.71, 3.58], [2.85, 0.03, 4.38], [-0.95, 2.57, 5.26], [0.95, 0.88, 6.14], [0.95, 3.43, 6.95], [2.84, 1.74, 7.82], [0.95, 0.05, 8.7], [0.95, 2.59, 9.54], [2.81, 0.88, 10.41], [-0.96, 3.42, 11.26], [0.95, 4.46, 13.08], [-0.96, 3.38, 14.9], [2.81, 0.84, 15.75], [0.95, 2.55, 16.62], [-0.95, 4.23, 17.48], [2.84, 1.69, 18.34], [0.95, 3.38, 19.22], [0.95, 0.83, 20.02], [-0.95, 2.52, 20.91], [0.95, 4.22, 21.76], [0.95, 1.65, 22.58], [-0.95, 3.38, 23.47], [2.85, 3.43, 2.7], [4.75, 1.71, 3.58], [6.65, 0.02, 4.39], [2.85, 2.57, 5.26], [4.75, 0.88, 6.13], [4.76, 3.44, 6.93], [6.66, 1.74, 7.8], [4.74, 0.04, 8.66], [4.75, 2.59, 9.47], [6.65, 0.88, 10.34], [2.86, 3.42, 11.26], [4.75, 1.7, 11.9], [4.77, 4.24, 13.09], [4.75, 1.66, 14.27], [2.85, 3.38, 14.9], [6.65, 0.84, 15.82], [4.74, 2.55, 16.69], [2.85, 4.23, 17.48], [6.65, 1.7, 18.37], [4.76, 3.39, 19.23], [4.75, 0.83, 20.03], [2.85, 2.52, 20.9], [4.75, 4.22, 21.78], [4.75, 1.66, 22.58], [2.85, 3.38, 23.47], [0.95, 7.68, 2.7], [2.85, 5.96, 3.58], [4.75, 4.27, 4.39], [0.95, 6.82, 5.25], [2.85, 5.12, 6.14], [2.85, 7.69, 6.92], [4.75, 5.99, 7.8], [2.85, 4.27, 8.68], [2.84, 6.86, 9.47], [4.76, 5.13, 10.34], [0.95, 7.66, 11.24], [2.88, 5.95, 11.89], [2.97, 8.4, 13.09], [2.88, 5.92, 14.28], [0.95, 7.64, 14.92], [4.75, 5.09, 15.82], [2.84, 6.82, 16.7], [0.95, 8.5, 17.47], [4.75, 5.94, 18.37], [2.85, 7.64, 19.24], [2.85, 5.07, 20.02], [0.95, 6.77, 20.91], [2.85, 8.47, 21.78], [2.85, 5.9, 22.58], [0.95, 7.63, 23.47], [6.65, 3.43, 2.7], [8.55, 1.71, 3.58], [10.45, 0.02, 4.4], [6.65, 2.57, 5.25], [8.55, 0.87, 6.14], [8.56, 3.44, 6.92], [10.45, 1.74, 7.8], [8.55, 0.03, 8.68], [8.56, 2.61, 9.47], [10.45, 0.86, 10.36], [6.64, 3.42, 11.24], [8.53, 1.7, 11.89], [8.43, 4.16, 13.09], [8.52, 1.67, 14.28], [6.64, 3.39, 14.93], [10.45, 0.82, 15.8], [8.56, 2.57, 16.7], [6.66, 4.24, 17.5], [10.45, 1.69, 18.36], [8.56, 3.39, 19.24], [8.55, 0.82, 20.02], [6.65, 2.52, 20.92], [8.55, 4.22, 21.78], [8.55, 1.65, 22.58], [6.65, 3.38, 23.47], [4.75, 7.68, 2.7], [6.65, 5.96, 3.58], [8.55, 4.28, 4.38], [4.75, 6.82, 5.25], [6.66, 5.13, 6.13], [6.64, 7.69, 6.93], [8.56, 5.98, 7.82], [6.66, 4.28, 8.66], [6.66, 6.84, 9.47], [8.59, 5.13, 10.41], [4.76, 7.67, 11.23], [6.65, 5.95, 11.9], [6.63, 8.48, 13.09], [6.65, 5.91, 14.27], [4.76, 7.64, 14.93], [8.59, 5.09, 15.75], [6.66, 6.8, 16.69], [4.74, 8.49, 17.5], [8.56, 5.94, 18.34], [6.64, 7.64, 19.23], [6.66, 5.08, 20.03], [4.75, 6.77, 20.92], [6.65, 8.47, 21.78], [6.65, 5.9, 22.58], [4.75, 7.63, 23.47], [0.95, 1.74, 13.03]], "top_of_the_easiest_route_A": [[0.95, 2.61, 1.15], [2.85, 0.88, 1.79], [2.85, 0.83, 24.38], [0.95, 2.54, 25.02], [0.95, 0.02, 26.21], [4.75, 2.61, 1.15], [6.65, 0.88, 1.79], [6.65, 0.83, 24.38], [4.75, 2.54, 25.02], [4.75, 0.02, 26.21], [2.85, 6.86, 1.15], [4.75, 5.13, 1.79], [4.75, 5.08, 24.38], [2.85, 6.79, 25.02], [2.85, 4.27, 26.21], [8.55, 2.61, 1.15], [10.45, 0.88, 1.79], [10.45, 0.83, 24.38], [8.55, 2.54, 25.02], [8.55, 0.02, 26.21], [6.65, 6.86, 1.15], [8.55, 5.13, 1.79], [8.55, 5.08, 24.38], [6.65, 6.79, 25.02], [6.65, 4.27, 26.21], [-0.95, 3.43, 2.69], [0.95, 1.71, 3.58], [2.85, 0.02, 4.4], [-0.95, 2.58, 5.25], [0.94, 0.88, 6.14], [0.95, 3.46, 6.9], [2.85, 1.74, 7.8], [0.95, 0.02, 8.72], [0.96, 2.63, 9.4], [2.9, 0.86, 10.34], [-1.04, 3.49, 11.23], [0.89, 4.31, 13.13], [0.95, 1.63, 14.37], [-0.96, 3.37, 14.93], [2.88, 0.82, 15.83], [0.96, 2.56, 16.73], [-0.94, 4.23, 17.5], [2.86, 1.68, 18.37], [0.96, 3.38, 19.25], [0.95, 0.81, 20.02], [-0.95, 2.52, 20.92], [0.95, 4.22, 21.79], [0.95, 1.65, 22.58], [-0.95, 3.38, 23.47], [2.85, 3.43, 2.69], [4.75, 1.71, 3.59], [6.65, 0.03, 4.38], [2.85, 2.58, 5.26], [4.75, 0.88, 6.14], [4.74, 3.45, 6.92], [6.64, 1.75, 7.8], [4.76, 0.02, 8.67], [4.73, 2.62, 9.48], [6.61, 0.9, 10.35], [2.92, 3.64, 11.34], [4.76, 1.73, 11.91], [4.84, 4.19, 13.13], [4.78, 1.67, 14.29], [2.86, 3.43, 14.88], [6.65, 0.81, 15.82], [4.75, 2.56, 16.7], [2.86, 4.24, 17.47], [6.65, 1.68, 18.37], [4.75, 3.38, 19.25], [4.76, 0.81, 20.02], [2.85, 2.52, 20.92], [4.75, 4.22, 21.78], [4.75, 1.65, 22.58], [2.85, 3.38, 23.47], [0.95, 7.68, 2.7], [2.85, 5.96, 3.58], [4.75, 4.28, 4.38], [0.94, 6.83, 5.26], [2.85, 5.14, 6.14], [2.84, 7.69, 6.96], [4.74, 6.0, 7.81], [2.86, 4.31, 8.7], [2.84, 6.84, 9.54], [4.75, 5.18, 10.37], [1.14, 7.46, 11.52], [2.93, 6.0, 13.13], [2.96, 8.58, 13.17], [1.05, 7.54, 14.76], [4.71, 5.09, 15.75], [2.85, 6.78, 16.62], [0.96, 8.46, 17.46], [4.75, 5.93, 18.34], [2.85, 7.62, 19.21], [2.85, 5.07, 20.02], [0.95, 6.76, 20.91], [2.85, 8.46, 21.76], [2.85, 5.9, 22.58], [0.95, 7.62, 23.47], [6.65, 3.44, 2.7], [8.55, 1.72, 3.58], [10.45, 0.03, 4.38], [6.65, 2.58, 5.25], [8.55, 0.89, 6.13], [8.54, 3.45, 6.94], [10.45, 1.75, 7.82], [8.54, 0.05, 8.66], [8.55, 2.6, 9.48], [10.46, 0.87, 10.4], [6.64, 3.44, 11.25], [8.53, 1.74, 11.9], [8.47, 4.19, 13.13], [8.55, 1.63, 14.29], [6.66, 3.37, 14.94], [10.5, 0.83, 15.76], [8.56, 2.54, 16.69], [6.64, 4.23, 17.5], [10.46, 1.68, 18.34], [8.55, 3.38, 19.23], [8.56, 0.82, 20.03], [6.65, 2.52, 20.92], [8.55, 4.22, 21.78], [8.55, 1.65, 22.58], [6.65, 3.38, 23.47], [4.75, 7.68, 2.7], [6.65, 5.96, 3.58], [8.55, 4.28, 4.39], [4.75, 6.83, 5.26], [6.65, 5.14, 6.13], [6.65, 7.7, 6.93], [8.55, 5.99, 7.8], [6.62, 4.28, 8.65], [6.64, 6.85, 9.47], [8.51, 5.09, 10.34], [4.68, 7.62, 11.36], [6.64, 5.98, 11.91], [6.66, 8.5, 13.11], [6.66, 5.89, 14.28], [4.72, 7.58, 14.84], [8.55, 5.05, 15.83], [6.65, 6.79, 16.69], [4.76, 8.46, 17.48], [8.56, 5.93, 18.37], [6.66, 7.63, 19.23], [6.65, 5.07, 20.03], [4.76, 6.76, 20.91], [6.66, 8.46, 21.78], [6.65, 5.9, 22.58], [4.75, 7.62, 23.47], [0.95, 1.76, 11.9]]}, "notes_on_the_results": {"doubts": ["For Bi in place of Rh, with one Rh vacancy, at the boundary: in this narrow cell it can travel through its periodic image, by a closed row of displaced atoms or by leaving a part of itself behind, which is no lone defect's route. Such forms, and the hops whose proposed paths do so, were set aside. ", "For Bi as an interstitial, or on a site beside an interstitial Rh atom, at the boundary: its highest hop along [1-20] moves 3 atoms at once, by 7.2 Å in all, in a cell only 8.5 Å wide, so its barrier may depend on that width."]}, "run_times": ["search for forms and paths on the learned potential PET-MAD, 27 runs (107 to 151 atoms): 2 to 2,683 s each on 8 vCPUs (AMD EPYC, Intel Xeon).", "search for forms and paths on the learned potential PET-MAD, 3 runs (149 to 151 atoms): 2,319 to 3,587 s each on 16 vCPUs (AMD EPYC).", "force constants on the learned potential PET-MAD, from which DFT's optimiser starts, 19 runs (149 to 151 atoms): 46 to 267 s each on 8 vCPUs (AMD EPYC, Intel Xeon).", "r²SCAN relaxations of forms, paths and saddles in the DFT code, 27 runs (149 to 151 atoms): 12 to 117 s each on one H100.", "r²SCAN single point, with a search for lower electronic states, in the DFT code, 21 runs (107 to 151 atoms): 33 to 79 s each on one H100.", "PBEsol stresses of the perfect crystal, for its lattice, in the DFT code (1 atoms): 6 s on 16 vCPUs (AMD EPYC).", "PBEsol single point, with a search for lower electronic states, in the DFT code, 8 runs (149 to 151 atoms): 26 to 31 s each on one H100.", "RPBE stresses of the perfect crystal, for its lattice, in the DFT code (1 atoms): 5 s on 16 vCPUs (AMD EPYC).", "RPBE single point, with a search for lower electronic states, in the DFT code, 8 runs (149 to 151 atoms): 27 to 33 s each on one H100.", "r²SCAN single point, with a search for lower electronic states, in the DFT code, 2 runs (108 to 150 atoms): 39 to 61 s each on one H200.", "PBEsol single point, with a search for lower electronic states, in the DFT code (150 atoms): 33 s on one H200.", "RPBE single point, with a search for lower electronic states, in the DFT code (150 atoms): 27 s on one H200.", "r²SCAN relaxations of forms, paths and saddles in the DFT code, 5 runs (107 to 108 atoms): 340 to 664 s each on 8 vCPUs (AMD EPYC 9755).", "PBEsol single point, with a search for lower electronic states, in the DFT code, 4 runs (107 to 108 atoms): 139 to 448 s each on 8 vCPUs (AMD EPYC, AMD EPYC 9755).", "RPBE single point, with a search for lower electronic states, in the DFT code, 4 runs (107 to 108 atoms): 259 to 412 s each on 8 vCPUs (AMD EPYC, AMD EPYC 9755)."]}